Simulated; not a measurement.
{"formula": "Mn10Ge3Si3", "space_group": "P-62m", "property": "a calculation that gave no result", "of": {"calculation": "magnetocrystalline anisotropy", "settings": {"functional": "r2SCAN", "self-consistent": false}}, "method": {"name": "magnetocrystalline anisotropy, for the crystal as relaxed in r²SCAN", "program": "dft"}, "notes": ["The remaining notes are on the crystal's structure and ground state.", "r²SCAN can give a metal moments that are too large, or that the real one lacks, and can choose the wrong order.", "r²SCAN's large moments on Mn made several metals' volumes over 5% too large in our tests."], "structure": {"cell": {"a": 7.067, "c": 4.914}, "sites": [["Mn", "3f", 0.2417, 0, 0], ["Mn", "3g", 0.7566, 0, 0.5], ["Mn", "4h", "1/3", "2/3", 0.2547], ["Ge", "3f", 0.6009, 0, 0], ["Si", "3g", 0.3961, 0, 0.5]], "relaxed_in": "r²SCAN", "starting_structure": "a calculated one from the Materials Project"}, "ground_state": {"method": "r²SCAN", "program": "dft", "energy_above_hull_meV_per_atom": 13, "magnetic_order": "ferromagnetic"}, "notes_on_the_results": {"notes": ["The anisotropy is not settled, since the spins' response to spin–orbit coupling comes out unstable. An unstable response may be the method's fault, or the calculated collinear order may be no minimum."]}, "run_times": {"this_calculation": ["r²SCAN single point with force-theorem magnetic anisotropy, stopped by an error, 3 runs (16 atoms, 216 k-points, spin-polarised): 87 s to 2.4 min each on 16 vCPUs (AMD EPYC), summing to 5.3 min."]}}